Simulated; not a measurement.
{"series": "Core levels after a step on α-cristobalite SiO₂(101) with 4.9 single silanols per nm²: first Si₂Cl₆ binds at O–H and loses Cl as HCl; and in this step HY replaces the grafted group's Cl with Y, releasing HCl", "what_changes": "the molecule HY", "about": "These values are gathered from the members' own records, and the series may have further members that aren't given here. A pair of members is compared in the methods that have both. The methods disagree on it if two put it in opposite orders, each by more than any stated margin, and it's otherwise too close to tell if one is within that margin. Signs are counted likewise. A percentage is null where the mean size is within the margin. Agreement between methods doesn't show that they're right.", "quantities": [{"quantity": "Si 2p3/2 binding energy from the clean face's vacuum level, in eV", "methods_and_checks": ["Plane-wave PAW DFT in VASP 6.6.1, as the difference of total energies with and without a core hole, corrected on a surface for the hole's periodic images. Each functional takes the same structure, which r²SCAN+rVV10 in our DFT code relaxed, mostly from a learned potential's proposal. Each element's binding energies are tied to one measured line, so the functionals' agreement on their size shows little, and it's their changes between members that test them. The runs have a frozen core, and on our test molecules r²SCAN's 2p shifts of Al, Si, P and S were on average 6 to 7% larger than all-electron PySCF's, by up to 0.6 eV, and some metals' were off by as large a share or more. A small shift whose initial- and final-state parts nearly cancel can be off by a larger one. A member with unlike atoms of an element gives the sort that its note names. Unless the quantity names an element, that atom can be of another element from one member to the next, as the one that binds comes first. Outside metals each face has its own zero, its vacuum level, so a change of binding energy between faces includes that of their potentials, and spectra wouldn't show it as it stands. Members can differ in their site and coverage, and their own records have the known errors."], "members": [{"member": "H₂O", "note": "2p3/2 of Si in Cl4HOSi2, bonded to O, Cl and Si, and to O of the surface; its sort is unchecked against measurements", "r²SCAN": 108.32, "HSE06": 108.43, "PBEsol": 108.17}, {"member": "NH₃", "note": "2p3/2 of Si in Cl4H2NSi2, bonded to N, Cl and Si, and to O of the surface; its sort is unchecked against measurements", "r²SCAN": 108.17, "HSE06": 108.26, "PBEsol": 108.03}], "agreement": {"margin": 0.1, "all methods": {"on_each_member's_sign": {"agree": 2, "disagree": 0}, "on_each_pair's_order": {"agree": 1, "disagree": 0}}, "HSE06 against r²SCAN": {"on_each_member's_sign": {"agree": 2, "disagree": 0}, "on_each_pair's_order": {"agree": 1, "disagree": 0}, "mean_difference": 0.1, "mean_absolute_difference_as_percent_of_the_mean_size": 0.1, "mean_absolute_difference_in_changes_between_members_as_percent_of_their_mean_size": 13.3}, "PBEsol against r²SCAN": {"on_each_member's_sign": {"agree": 2, "disagree": 0}, "on_each_pair's_order": {"agree": 1, "disagree": 0}, "mean_difference": -0.145, "mean_absolute_difference_as_percent_of_the_mean_size": 0.1, "mean_absolute_difference_in_changes_between_members_as_percent_of_their_mean_size": 6.7}}}, {"quantity": "Cl 2p3/2 binding energy from the clean face's vacuum level, in eV", "methods_and_checks": ["Plane-wave PAW DFT in VASP 6.6.1, as the difference of total energies with and without a core hole, corrected on a surface for the hole's periodic images. Each functional takes the same structure, which r²SCAN+rVV10 in our DFT code relaxed, mostly from a learned potential's proposal. Each element's binding energies are tied to one measured line, so the functionals' agreement on their size shows little, and it's their changes between members that test them. The runs have a frozen core, and on our test molecules r²SCAN's 2p shifts of Al, Si, P and S were on average 6 to 7% larger than all-electron PySCF's, by up to 0.6 eV, and some metals' were off by as large a share or more. A small shift whose initial- and final-state parts nearly cancel can be off by a larger one. A member with unlike atoms of an element gives the sort that its note names. Unless the quantity names an element, that atom can be of another element from one member to the next, as the one that binds comes first. Outside metals each face has its own zero, its vacuum level, so a change of binding energy between faces includes that of their potentials, and spectra wouldn't show it as it stands. Members can differ in their site and coverage, and their own records have the known errors."], "members": [{"member": "H₂O", "note": "2p3/2 of Cl in Cl4HOSi2, bonded to Si; its sort is unchecked against measurements", "r²SCAN": 206.08, "HSE06": 206.1, "PBEsol": 206.03}, {"member": "NH₃", "note": "2p3/2 of Cl in Cl4H2NSi2, bonded to Si; the mean of 1 at 205.72 and 3 at 206.13 in r²SCAN; its sort is unchecked against measurements", "r²SCAN": 206.03, "HSE06": 206.04, "PBEsol": 205.97}], "agreement": {"margin": 0.1, "all methods": {"on_each_member's_sign": {"agree": 2, "disagree": 0}, "on_each_pair's_order": {"agree": 0, "disagree": 0, "too_close_to_tell": 1}}, "HSE06 against r²SCAN": {"on_each_member's_sign": {"agree": 2, "disagree": 0}, "on_each_pair's_order": {"agree": 0, "disagree": 0, "too_close_to_tell": 1}, "mean_difference": 0.015, "mean_absolute_difference_as_percent_of_the_mean_size": 0.0, "mean_absolute_difference_in_changes_between_members_as_percent_of_their_mean_size": null}, "PBEsol against r²SCAN": {"on_each_member's_sign": {"agree": 2, "disagree": 0}, "on_each_pair's_order": {"agree": 0, "disagree": 0, "too_close_to_tell": 1}, "mean_difference": -0.055, "mean_absolute_difference_as_percent_of_the_mean_size": 0.0, "mean_absolute_difference_in_changes_between_members_as_percent_of_their_mean_size": null}}}, {"quantity": "shift from the substrate's own line, of a surface atom that the species has changed, in eV", "methods_and_checks": ["Plane-wave PAW DFT in VASP 6.6.1, as the difference of total energies with and without a core hole, corrected on a surface for the hole's periodic images. Each functional takes the same structure, which r²SCAN+rVV10 in our DFT code relaxed, mostly from a learned potential's proposal. Each element's binding energies are tied to one measured line, so the functionals' agreement on their size shows little, and it's their changes between members that test them. The runs have a frozen core, and on our test molecules r²SCAN's 2p shifts of Al, Si, P and S were on average 6 to 7% larger than all-electron PySCF's, by up to 0.6 eV, and some metals' were off by as large a share or more. A small shift whose initial- and final-state parts nearly cancel can be off by a larger one. A member with unlike atoms of an element gives the sort that its note names. Unless the quantity names an element, that atom can be of another element from one member to the next, as the one that binds comes first. Outside metals each face has its own zero, its vacuum level, so a change of binding energy between faces includes that of their potentials, and spectra wouldn't show it as it stands. Members can differ in their site and coverage, and their own records have the known errors."], "members": [{"member": "H₂O", "note": "1s of surface O bonded to Si, and to Si of the species; its sort is unchecked against measurements", "r²SCAN": 0.11, "HSE06": 0.11, "PBEsol": 0.12}, {"member": "NH₃", "note": "1s of surface O bonded to Si, and to Si of the species; its sort is unchecked against measurements", "r²SCAN": 0.11, "HSE06": 0.1, "PBEsol": 0.13}], "agreement": {"margin": 0.1, "all methods": {"on_each_member's_sign": {"agree": 1, "disagree": 0, "too_close_to_tell": 1}, "on_each_pair's_order": {"agree": 0, "disagree": 0, "too_close_to_tell": 1}}, "HSE06 against r²SCAN": {"on_each_member's_sign": {"agree": 1, "disagree": 0, "too_close_to_tell": 1}, "on_each_pair's_order": {"agree": 0, "disagree": 0, "too_close_to_tell": 1}, "mean_difference": -0.005, "mean_absolute_difference_as_percent_of_the_mean_size": 4.5, "mean_absolute_difference_in_changes_between_members_as_percent_of_their_mean_size": null}, "PBEsol against r²SCAN": {"on_each_member's_sign": {"agree": 2, "disagree": 0}, "on_each_pair's_order": {"agree": 0, "disagree": 0, "too_close_to_tell": 1}, "mean_difference": 0.015, "mean_absolute_difference_as_percent_of_the_mean_size": 13.6, "mean_absolute_difference_in_changes_between_members_as_percent_of_their_mean_size": null}}}]}